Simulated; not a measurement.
{"formula": "CoPdO2", "space_group": "R-3m", "property": "the elastic constants, and the bulk, shear and Young's moduli", "method": {"name": "small strains, starting from the crystal as relaxed in r²SCAN+U (U = 2.3 eV on Co)", "program": "our DFT code", "run_in": "r²SCAN+U", "as_run": ["Our DFT code strained the relaxed crystal, in r²SCAN+U."], "by_quantity": ["bulk modulus: r²SCAN+U, Hill's mean"], "in_general": "The cell is strained slightly along each independent direction, its atoms are relaxed, and the elastic constants are read from the stresses, in the ground state's own method and magnetic order. The moduli are Hill's means for a dense polycrystal at 0 K. They say how a perfect crystal gives at first, and nothing of when it yields or breaks. Our DFT code, VASP or ABINIT gives the forces and stresses, and our own scripts fit the constants to them. Outside our DFT code they also relax the atoms, and they correct VASP's stress for its cutoff."}, "notes": ["Our DFT code strained the relaxed crystal, in r²SCAN+U."], "structure": {"cell": {"a": 2.829, "c": 17.764}, "sites": [["Co", "3a", 0, 0, 0], ["Pd", "3b", 0, 0, 0.5], ["O", "6c", 0, 0, 0.3877]], "relaxed_in": "r²SCAN+U (U = 2.3 eV on Co)", "starting_structure": "a calculated one from the Materials Project"}, "values": {"bulk_modulus_in_GPa": 228, "shear_modulus_in_GPa": 98, "Young's_modulus_in_GPa": 257}, "notes_on_the_results": {"notes": ["Elastic constants in GPa (atoms relaxed under strains of about 2%, x along a and y in the plane of a and b): C₁₁ = 350, C₁₂ = 129, C₁₃ = 134, C₃₃ = 617, C₄₄ = 60.5, C₁₄ = −4.8.", "A polycrystal, by Hill's mean: bulk modulus 228 GPa, shear modulus 97.8 GPa, Young's modulus 257 GPa, Poisson's ratio 0.31."]}, "run_times": {"this_calculation": ["Our DFT code, r²SCAN+U relaxation in a fixed cell for the elastic constants, 4 runs (4 atoms, 26×26×26 k-mesh): from 1.9 min (3 steps) to 5.1 min (5 steps) on 16 vCPUs, summing to 15 min."]}}